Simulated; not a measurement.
{"formula": "La2CoRuO6", "space_group": "P2_1/c", "property": "infrared spectrum", "method": {"name": "r²SCAN+U (U = 2.3 eV on Co), from the harmonic vibrations at Γ and the Born charges, with those charges from Berry phases, and with the electronic permittivity in HSE06", "program": "dft", "known_error": "In our tests of r²SCAN on 200 measured infrared and Raman lines of 41 crystals, half of the frequencies were within 1.6% and nine in ten within 7%, soft ones worst, but no intensity was compared with a measurement; none of those tests was on a magnet."}, "notes": ["In our tests HSE06's electronic permittivity was 5% below the measured one in MnO, and 7 to 25% below PBEsol+U's in four oxides.", "By symmetry, the optical modes are 12Ag + 12Bg, seen in Raman spectra alone; and 17Au + 16Bu, seen in infrared spectra alone.", "Only a few kinds of bond are examined in naming a mode's motion, so it may also stretch others.", "The lines are at their harmonic, transverse frequencies. Stability away from Γ wasn't calculated. Intensities are areas, averaged over directions and for a mole of the formula as it's written. A relative one has the largest as 100, and is null where symmetry forbids the line. Brackets give the direction of the field that is absorbed. Only the main shares of the kinetic energy are given.", "The remaining notes are on the crystal's structure and ground state.", "r²SCAN+U can choose the wrong magnetic order, or give one to a crystal that really has none."], "caution": "The crystal's structure or ground state is in some doubt; see the notes after the results.", "structure": {"cell": {"a": 5.558, "b": 5.769, "c": 9.57, "beta": 125.3}, "sites": [["La", "4e", 0.2661, 0.0538, 0.7495], ["Co", "2a", 0, 0, 0], ["Ru", "2d", 0.5, 0, 0.5], ["O", "4e", 0.1722, 0.02, 0.259], ["O", "4e", 0.25, 0.7028, 0.044], ["O", "4e", 0.3473, 0.2081, 0.0464]], "relaxed_in": "r²SCAN+U (U = 2.3 eV on Co)", "starting_structure": "a calculated one from the Materials Project"}, "values": {"infrared_active_lines": 33, "strongest_line_cm-1": 561, "its_intensity_km_per_mol": 1474, "total_intensity_km_per_mol": 9735, "highest_polar_longitudinal_frequency_cm-1": 700, "lines": [{"frequency_cm-1": 78, "symmetry": "Au (∥ b)", "relative_intensity": 0, "raman_active": false, "kinetic_energy": "La 90%"}, {"frequency_cm-1": 89, "symmetry": "Ag", "relative_intensity": null, "raman_active": true, "kinetic_energy": "La 94%"}, {"frequency_cm-1": 90, "symmetry": "Bg", "relative_intensity": null, "raman_active": true, "kinetic_energy": "La 96%"}, {"frequency_cm-1": 114, "symmetry": "Au (∥ b)", "relative_intensity": 2, "raman_active": false, "kinetic_energy": "La 78%"}, {"frequency_cm-1": 120, "symmetry": "Bu (⊥ b)", "relative_intensity": 1, "raman_active": false, "kinetic_energy": "La 76%"}, {"frequency_cm-1": 134, "symmetry": "Ag", "relative_intensity": null, "raman_active": true, "kinetic_energy": "La 90%"}, {"frequency_cm-1": 137, "symmetry": "Ag", "relative_intensity": null, "raman_active": true, "kinetic_energy": "La 96%"}, {"frequency_cm-1": 145, "symmetry": "Bu (⊥ b)", "relative_intensity": 16, "raman_active": false, "kinetic_energy": "La 33%, Ru 31%, Co 23%"}, {"frequency_cm-1": 145, "symmetry": "Au (∥ b)", "relative_intensity": 0, "raman_active": false, "kinetic_energy": "Ru 36%, Co 35%, O 21%"}, {"frequency_cm-1": 146, "symmetry": "Bg", "relative_intensity": null, "raman_active": true, "kinetic_energy": "La 98%"}, {"frequency_cm-1": 151, "symmetry": "Bu (⊥ b)", "relative_intensity": 20, "raman_active": false, "kinetic_energy": "Ru 31%, O 26%, La 24%"}, {"frequency_cm-1": 156, "symmetry": "Bu (⊥ b)", "relative_intensity": 19, "raman_active": false, "kinetic_energy": "La 37%, Co 27%, Ru 22%"}, {"frequency_cm-1": 161, "symmetry": "Au (∥ b)", "relative_intensity": 19, "raman_active": false, "kinetic_energy": "La 45%, Ru 22%, Co 22%"}, {"frequency_cm-1": 163, "symmetry": "Bg", "relative_intensity": null, "raman_active": true, "kinetic_energy": "La 84%, O 16%"}, {"frequency_cm-1": 173, "symmetry": "Au (∥ b)", "relative_intensity": 1, "raman_active": false, "kinetic_energy": "Ru 52%, Co 36%"}, {"frequency_cm-1": 197, "symmetry": "Bg", "relative_intensity": null, "raman_active": true, "kinetic_energy": "O 97%"}, {"frequency_cm-1": 202, "symmetry": "Ag", "relative_intensity": null, "raman_active": true, "kinetic_energy": "O 86%"}, {"frequency_cm-1": 205, "symmetry": "Bg", "relative_intensity": null, "raman_active": true, "kinetic_energy": "O 95%"}, {"frequency_cm-1": 222, "symmetry": "Au (∥ b)", "relative_intensity": 14, "raman_active": false, "kinetic_energy": "Co 50%, Ru 29%, O 19%"}, {"frequency_cm-1": 230, "symmetry": "Bu (⊥ b)", "relative_intensity": 23, "raman_active": false, "kinetic_energy": "Co 73%, Ru 16%"}, {"frequency_cm-1": 234, "symmetry": "Bu (⊥ b)", "relative_intensity": 4, "raman_active": false, "kinetic_energy": "Co 49%, Ru 22%, O 17%"}, {"frequency_cm-1": 237, "symmetry": "Au (∥ b)", "relative_intensity": 5, "raman_active": false, "kinetic_energy": "Co 63%, O 17%"}, {"frequency_cm-1": 238, "symmetry": "Au (∥ b)", "relative_intensity": 23, "raman_active": false, "kinetic_energy": "Co 50%, O 32%"}, {"frequency_cm-1": 244, "symmetry": "Ag", "relative_intensity": null, "raman_active": true, "kinetic_energy": "O 98%"}, {"frequency_cm-1": 256, "symmetry": "Bu (⊥ b)", "relative_intensity": 23, "raman_active": false, "kinetic_energy": "Co 67%, O 20%"}, {"frequency_cm-1": 268, "symmetry": "Au (∥ b)", "relative_intensity": 6, "raman_active": false, "kinetic_energy": "O 74%"}, {"frequency_cm-1": 270, "symmetry": "Ag", "relative_intensity": null, "raman_active": true, "kinetic_energy": "O 99%"}, {"frequency_cm-1": 291, "symmetry": "Bg", "relative_intensity": null, "raman_active": true, "kinetic_energy": "O 94%"}, {"frequency_cm-1": 292, "symmetry": "Au (∥ b)", "relative_intensity": 0, "raman_active": false, "kinetic_energy": "O 86%"}, {"frequency_cm-1": 295, "symmetry": "Bu (⊥ b)", "relative_intensity": 4, "raman_active": false, "kinetic_energy": "O 89%"}, {"frequency_cm-1": 302, "symmetry": "Bu (⊥ b)", "relative_intensity": 11, "raman_active": false, "kinetic_energy": "O 88%"}, {"frequency_cm-1": 319, "symmetry": "Ag", "relative_intensity": null, "raman_active": true, "kinetic_energy": "O 98%"}, {"frequency_cm-1": 325, "symmetry": "Bg", "relative_intensity": null, "raman_active": true, "kinetic_energy": "O 93%"}, {"frequency_cm-1": 325, "symmetry": "Bu (⊥ b)", "relative_intensity": 32, "raman_active": false, "kinetic_energy": "O 61%, Ru 31%"}, {"frequency_cm-1": 339, "symmetry": "Au (∥ b)", "relative_intensity": 51, "raman_active": false, "kinetic_energy": "O 70%, Ru 28%"}, {"frequency_cm-1": 352, "symmetry": "Au (∥ b)", "relative_intensity": 2, "raman_active": false, "kinetic_energy": "O 90%"}, {"frequency_cm-1": 355, "symmetry": "Ag", "relative_intensity": null, "raman_active": true, "kinetic_energy": "O 100%"}, {"frequency_cm-1": 365, "symmetry": "Bu (⊥ b)", "relative_intensity": 75, "raman_active": false, "kinetic_energy": "O 79%, Ru 18%"}, {"frequency_cm-1": 376, "symmetry": "Bg", "relative_intensity": null, "raman_active": true, "kinetic_energy": "O 99%"}, {"frequency_cm-1": 384, "symmetry": "Au (∥ b)", "relative_intensity": 4, "raman_active": false, "kinetic_energy": "O 87%"}, {"frequency_cm-1": 384, "symmetry": "Ag", "relative_intensity": null, "raman_active": true, "kinetic_energy": "O 100%"}, {"frequency_cm-1": 385, "symmetry": "Bu (⊥ b)", "relative_intensity": 71, "raman_active": false, "kinetic_energy": "O 80%, Ru 18%"}, {"frequency_cm-1": 427, "symmetry": "Bu (⊥ b)", "relative_intensity": 2, "raman_active": false, "kinetic_energy": "O 98%"}, {"frequency_cm-1": 427, "symmetry": "Bg", "relative_intensity": null, "raman_active": true, "kinetic_energy": "O 100%"}, {"frequency_cm-1": 449, "symmetry": "Au (∥ b)", "relative_intensity": 5, "raman_active": false, "kinetic_energy": "O 93%", "motion": "stretches Co–O"}, {"frequency_cm-1": 489, "symmetry": "Ag", "relative_intensity": null, "raman_active": true, "kinetic_energy": "O 100%", "motion": "stretches Ru–O and Co–O"}, {"frequency_cm-1": 493, "symmetry": "Bu (⊥ b)", "relative_intensity": 4, "raman_active": false, "kinetic_energy": "O 88%", "motion": "stretches Ru–O and Co–O"}, {"frequency_cm-1": 499, "symmetry": "Au (∥ b)", "relative_intensity": 55, "raman_active": false, "kinetic_energy": "O 89%", "motion": "stretches Ru–O"}, {"frequency_cm-1": 511, "symmetry": "Au (∥ b)", "relative_intensity": 23, "raman_active": false, "kinetic_energy": "O 87%", "motion": "stretches Ru–O and Co–O"}, {"frequency_cm-1": 518, "symmetry": "Bu (⊥ b)", "relative_intensity": 46, "raman_active": false, "kinetic_energy": "O 90%", "motion": "stretches Ru–O and Co–O"}, {"frequency_cm-1": 518, "symmetry": "Ag", "relative_intensity": null, "raman_active": true, "kinetic_energy": "O 100%", "motion": "stretches Ru–O and Co–O"}, {"frequency_cm-1": 525, "symmetry": "Bg", "relative_intensity": null, "raman_active": true, "kinetic_energy": "O 100%", "motion": "stretches Ru–O"}, {"frequency_cm-1": 561, "symmetry": "Bu (⊥ b)", "relative_intensity": 100, "raman_active": false, "kinetic_energy": "O 88%", "motion": "stretches Ru–O and Co–O"}, {"frequency_cm-1": 585, "symmetry": "Au (∥ b)", "relative_intensity": 0, "raman_active": false, "kinetic_energy": "O 84%, Ru 15%", "motion": "stretches Ru–O"}, {"frequency_cm-1": 602, "symmetry": "Bg", "relative_intensity": null, "raman_active": true, "kinetic_energy": "O 100%", "motion": "stretches Ru–O and Co–O"}, {"frequency_cm-1": 650, "symmetry": "Bg", "relative_intensity": null, "raman_active": true, "kinetic_energy": "O 99%", "motion": "stretches Ru–O and Co–O"}, {"frequency_cm-1": 660, "symmetry": "Ag", "relative_intensity": null, "raman_active": true, "kinetic_energy": "O 100%", "motion": "stretches Ru–O and Co–O"}]}, "ground_state": {"method": "r²SCAN+U", "program": "dft", "energy_above_hull_meV_per_atom": 0, "magnetic_order": "antiferromagnetic"}, "notes_on_the_results": {"notes": ["The Born charges, as means over directions and each element's atoms, are 4.37 for La, 2.58 for Co, 4.25 for Ru and −2.59 for O. A line's dipole needn't follow from the mean Born charges, since their principal values run from −3.90 to −1.75 for O.", "The remaining notes are on the crystal's structure and ground state.", "The crystal has moments on Ru, which has no U, and in our tests on such compounds the gap in r²SCAN+U was typically a third of HSE06's.", "The ground state leaves out spin–orbit coupling, which is strong on Ru, and can change or remove the moments, and with them the order and any gap."]}, "run_times": {"this_property": ["r²SCAN+U finite-difference Γ-point phonons with their ground state (20 atoms, 150 k-points, spin-polarised): 68 min on 16 vCPUs (Intel Xeon).", "r²SCAN+U single point with Berry-phase polarisation, 31 runs (20 atoms, 245 k-points, spin-polarised): 41 s to 3.0 min each on 16 vCPUs (AMD EPYC), summing to 66 min.", "HSE06 single point (20 atoms, 36 k-points, spin-polarised): 31 min on 16 vCPUs (AMD EPYC).", "HSE06 DFPT permittivity and Born charges with their ground state (20 atoms, 36 k-points, further k-points of its own for the field's response, spin-polarised): 13 min on 32 vCPUs (Intel Xeon).", "Together these used 51 vCPU-hours."]}}